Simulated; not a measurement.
{"subject": "Segregation of N to the coincidence interface of Ir(111) with N-terminated TiN(111)", "series": ["Guests at the coincidence interface of Ir(111) with N-terminated TiN(111), in which the guest changes", "N at the interfaces of Ir (fcc), in which the other material or the faces that meet changes"], "method": "Plane-wave PAW r²SCAN, at a cutoff of 570 eV, with no spin–orbit coupling, zero-point energy or entropy. The periodic cell has 184 sites and one guest for every 1.02 nm² of the interface, 10.9 Å from its images. Its size is fixed, and its second interface, whose atoms are held, is 12.8 Å away across the Ir. The learned potential PET-MAD proposed forms at the interface from 106 starts. r²SCAN relaxed 8 of those forms, mostly the likeliest to be lowest. The perfect crystal, in a cell of 108 sites, was searched likewise. The starts had the guest both on sites and in holes, and an atom that it replaces goes to the perfect crystal. One of the forms at the interface came instead from our search for this guest's hops. A guest beside a vacancy wasn't tried, and a large one may lie lower there. Nor was it tried on the sites of the TiN or inside that, where it may lie lower. Relaxations ran to 0.015 eV/Å, looser than the program's default, on 4 k-points with a Gaussian smearing of 0.25 eV. Each energy is a single point on 25 k-points, at a smearing of 0.15 eV, with a search for lower electronic states, extrapolated to no smearing. In those the program solves a few k-points and interpolates to the rest, which isn't its default, and the search's trials take a coarser mesh. The other cells' meshes are about as dense. The other methods are such single points on r²SCAN's lowest structures, scaled to their own volume of Ir: PBEsol (480 eV, lengths × 0.9959) and RPBE (480 eV, lengths × 1.011). Neighbours are an element's atoms up to 1.25 times as far as its nearest. A segregation energy is a form's energy less that of the guest's lowest form in the perfect crystal, so a negative one means that the interface binds it. Whether the guest would dissolve or precipitate isn't tested.", "known_errors": "In our tests on 6 cases at interfaces, twice the area moved the lowest segregation energy by 0.04 eV on average (8% of the mean size, and at most 0.11 eV), and the change in the work of separation by 0.07 eV on average (8% of the mean size, and at most 0.18 eV). Harder searches on other potentials found a form over 0.05 eV lower, in the bulk or at the interface, in none of 20 random cases, and on the faces in 4 of 20. None of those tests had a compound wire or SiO2. ", "lab_check": "Too few measurements could be compared to pass or fail our segregation energies at interfaces. Against the only one, a loosely measured enthalpy at Al's interface with Al₂O₃, r²SCAN bound the guest too weakly, by 57% of the measured size.", "clean_interface": {"method": "r²SCAN", "surface_cells_of_wire_and_partner": [16, 13], "angle_between_their_shortest_lattice_vectors_deg": 13.9, "wire_strain_percent": 0, "partner_principal_strains_percent": [0.8, 0.8], "wire_thickness_A": 12.8, "partner_thickness_A": 8.9, "wire_atoms_in_a_full_layer": 16, "wire_atoms_added_at_the_interface": -3, "wires_outer_layers": [{"atoms": 13, "spacing_from_the_partners_first_layer_A": 1.87}], "pairs_across_the_interface": {"Ir-N": {"shortest_A": 1.98, "within_2.54_A": {"pairs_per_nm2": 12.7, "mean_A": 2.0}}, "Ir-Ti": {"shortest_A": 2.95, "within_3.61_A": {"pairs_per_nm2": 29.3, "mean_A": 3.27}}}, "work_of_separation_J_m2": 2.52, "parted_face": "The faces keep the interface's own arrangement or number of atoms, so they aren't both perfect.", "work_of_adhesion_against_a_perfect_face_J_m2": 1.86, "work_of_parting_one_layer_within_the_wire_J_m2": 4.74, "found_by": "learned potentials' searches over translations and the number of the wire's atoms, with the lowest forms relaxed in r²SCAN. The orientation and termination were chosen, and the interface was kept sharp."}, "in_the_perfect_crystal": [{"form": "interstitial", "r²SCAN": {"nearest_site_of_the_clean_cell_A": 1.66, "guest_to_neighbours_A": {"Ir": [1.9, 1.9, 1.9, 1.9]}, "guest_Voronoi_volume_A3": 10.3, "largest_move_of_the_host_A": 0.24, "guest_Bader_charge_e": -0.93}}, {"form": "in place of Ir", "r²SCAN": {"site_without_the_guest": {"neighbours": "12 Ir at a mean 2.72 Å", "Voronoi_volume_A3": 14.2}, "guest_off_that_site_A": 1.07, "guest_to_neighbours_A": {"Ir": [1.96, 1.96, 1.96]}, "guest_Voronoi_volume_A3": 13.2, "largest_move_of_the_host_A": 0.06, "guest_Bader_charge_e": -0.76, "above_the_lowest_eV": 0.93}}], "at_the_interface": [{"form": "interstitial, with an atom of Ir pushed out of its site, 1.3 Å from the plane", "such_places_per_nm2": 0.98, "r²SCAN": {"site_without_the_guest": {"neighbours": "1 N at a mean 2.02 Å and 7 Ir at a mean 2.71 Å", "Voronoi_volume_A3": 14.9}, "guest_to_the_pushed_atom_A": 3.23, "guest_off_that_site_A": 1.74, "guest_to_neighbours_A": {"Ir": [1.89, 1.92, 1.93]}, "guest_Voronoi_volume_A3": 13.6, "largest_move_of_the_host_but_for_the_pushed_atom_A": 0.36, "guest_Bader_charge_e": -0.76, "segregation_energy_eV": -1.94}}, {"form": "interstitial, 1.3 Å from the plane", "such_places_per_nm2": 0.98, "r²SCAN": {"nearest_site_of_the_clean_cell_A": 1.52, "guest_to_neighbours_A": {"Ir": [1.94, 1.98, 2.05, 2.12]}, "guest_Voronoi_volume_A3": 12.0, "largest_move_of_the_host_A": 0.45, "guest_Bader_charge_e": -0.83, "segregation_energy_eV": -1.59}}, {"form": "interstitial, 1.3 Å from the plane", "such_places_per_nm2": 0.98, "r²SCAN": {"nearest_site_of_the_clean_cell_A": 1.61, "guest_to_neighbours_A": {"Ir": [1.86, 1.89, 1.91], "N": [2.54, 3.07]}, "guest_Voronoi_volume_A3": 13.5, "largest_move_of_the_host_A": 0.31, "guest_Bader_charge_e": -0.78, "segregation_energy_eV": -1.56}}, {"form": "interstitial, 1.3 Å from the plane", "such_places_per_nm2": 0.98, "r²SCAN": {"nearest_site_of_the_clean_cell_A": 1.51, "guest_to_neighbours_A": {"Ir": [1.94, 1.98, 2.02, 2.2], "N": [2.64, 2.83, 3.19]}, "guest_Voronoi_volume_A3": 12.2, "largest_move_of_the_host_A": 0.49, "guest_Bader_charge_e": -0.81, "segregation_energy_eV": -1.54}}, {"form": "interstitial, 1.3 Å from the plane", "such_places_per_nm2": 0.98, "r²SCAN": {"nearest_site_of_the_clean_cell_A": 1.95, "guest_to_neighbours_A": {"Ir": [1.86, 1.95, 1.99], "N": [2.57, 3.08]}, "guest_Voronoi_volume_A3": 13.8, "largest_move_of_the_host_A": 0.37, "guest_Bader_charge_e": -0.74, "segregation_energy_eV": -1.5}}, {"form": "interstitial, 1.3 Å from the plane", "such_places_per_nm2": 0.98, "r²SCAN": {"nearest_site_of_the_clean_cell_A": 1.69, "guest_to_neighbours_A": {"Ir": [1.92, 1.95, 1.95, 1.97], "N": [2.56, 2.98]}, "guest_Voronoi_volume_A3": 9.9, "largest_move_of_the_host_A": 0.29, "guest_Bader_charge_e": -0.86, "segregation_energy_eV": -1.42}}], "lowest_form": {"segregation_energy_eV": {"r²SCAN": -1.94, "PBEsol": -2.05, "RPBE": -1.83}, "agreement": "The methods agree on the sign. In r²SCAN, PBEsol and RPBE the interface binds the guest. They span 0.22 eV, or 11% of the largest."}, "cohesion": {"method": "The cell is parted between its two materials by 13 Å of vacuum, with a dipole correction, and relaxed. The change in the work of separation is the guest's energy on the faces less that in its lowest form at the interface (Rice and Wang's measure), so a positive one strengthens it and a negative one embrittles it. This is ideal brittle parting, with no plasticity, and it matters only as far as the guest gathers there. r²SCAN relaxed 6 of the potential's forms on the faces. The two materials stay joined at the cell's second interface.", "lab_check": "This sort missed its lab check, of the sign of a guest's effect on adhesion. With the guest in the lowest form that counted on either face, r²SCAN (in some cases r²SCAN+rVV10) had the right sign in 12 of 13 cases where it lowers a measured adhesion, and in 6 of 11 where it raises one (3 of 11 before we found values on oxides' faces unsound, and stopped counting them). With the guest kept on the wire's face those were 9 of 13 and 9 of 11. Most of the measurements are loose, and a bare face can be far more reactive than a real one.", "with_the_guest_on_the_face_of_the_wire": {"form": "added, 1.1 Å beyond the outermost plane of the face of Ir", "r²SCAN": {"guest_to_neighbours_A": {"Ir": [1.81, 1.82]}, "largest_move_of_the_host_A": 0.19, "guest_Bader_charge_e": -0.73, "change_in_work_function_eV": 0.12, "segregation_energy_eV": -3.83}, "change_in_work_of_separation_eV_per_guest": {"r²SCAN": -1.89, "PBEsol": -1.89, "RPBE": -2.0}, "at_this_coverage": {"r²SCAN": {"J_m2": -0.3, "percent_of_the_clean_work": -11.7}}, "agreement": "The methods agree on the sign. In r²SCAN, PBEsol and RPBE it lowers the work of separation of the interface. They span 0.11 eV, or 6% of the largest."}, "with_the_guest_on_the_face_of_the_other_material": {"form": "added, 2.2 Å beyond the outermost plane of the face of TiN", "r²SCAN": {"guest_to_neighbours_A": {"N": [1.09]}, "largest_move_of_the_host_A": 1.11, "guest_Bader_charge_e": 0.16, "change_in_work_function_eV": -0.62, "segregation_energy_eV": -1.98}, "change_in_work_of_separation_eV_per_guest": {"r²SCAN": -0.04, "PBEsol": -0.45, "RPBE": -0.83}, "at_this_coverage": {"r²SCAN": {"J_m2": -0.01, "percent_of_the_clean_work": -0.2}}, "agreement": "In PBEsol and RPBE it lowers the work of this parting, which isn't the easiest. In r²SCAN the value is within 0.05 eV of zero. They span 0.79 eV, or 95% of the largest."}}, "structure": {"about": "The lowest form at the interface, relaxed in r²SCAN, in Å, from the guest outwards. The interface is normal to z.", "cell": [[10.875, 0.0, 0.0], [-5.437, 9.418, 0.0], [0.025, 1.084, 21.751]], "atoms": "N 0.00 0.00 0.00; Ir 1.69 0.75 0.39; Ir -0.30 -0.32 -1.87; Ir -1.67 -0.87 0.40; N 1.14 0.55 2.31; N -1.74 -0.18 2.28; Ir 1.04 2.00 -1.86; Ir 2.37 -0.39 -1.86; Ir -1.76 1.97 -1.82; Ir -0.18 -3.20 0.41; N 0.30 -2.37 2.20; Ir 1.06 -2.73 -1.81; Ti -0.52 1.05 3.29; Ir -3.27 1.35 0.36; Ir -3.12 -0.33 -1.79; N -0.96 2.70 2.23; Ir -1.66 -2.69 -1.81; Ir -1.47 3.32 0.39; Ir 1.25 3.47 0.37; Ti 1.53 -1.16 3.19; Ir 3.56 -1.27 0.34; Ti -1.38 -1.89 3.16; Ir 0.99 0.40 -4.06; N 3.23 -1.59 2.29; Ti 2.40 1.72 3.20; Ir -1.74 0.40 -4.03; Ir -2.96 -3.35 0.37; Ir 2.42 -3.76 0.35; Ir -0.36 -1.95 -4.03; N 1.92 3.42 2.26; N -0.09 -0.66 4.53; Ir 3.70 2.04 -1.81; Ir -0.32 4.29 -1.79; Ir -4.51 -1.09 0.37; Ti -3.40 0.30 3.22; N -2.67 -3.12 2.33; N -3.81 1.96 2.19; Ir 4.68 1.19 0.40; N 4.09 1.24 2.29; Ir -0.37 2.74 -4.03; Ir 3.73 -2.78 -1.79; Ti 0.26 3.92 3.19; Ir 2.36 -1.97 -4.04; N 0.73 2.26 4.54; Ti 0.66 -4.08 3.10; Ti -2.62 3.24 3.12; Ir -4.50 2.01 -1.77; N -2.19 1.53 4.53; N -4.67 -0.92 2.34; Ir 2.42 4.38 -1.78; Ir 5.03 -0.36 -1.78; N 2.83 0.07 4.55; Ir -3.08 -1.95 -4.01; Ir 2.36 2.77 -4.03; Ir 3.71 0.40 -4.02; N 2.38 -4.47 2.22; Ir -3.07 4.28 -1.79; Ti 4.53 -0.44 3.22; N -3.01 -1.38 4.56; N 1.99 -2.82 4.54; Ir -3.10 2.74 -4.01; N -0.93 -3.56 4.51; Ti 3.61 -3.28 3.22; Ti 1.14 0.58 5.74; Ir 1.01 -4.31 -4.02; Ti -1.75 -0.18 5.75; Ir -4.46 0.40 -4.01; Ir -1.71 -4.29 -4.01; Ti 0.34 -2.32 5.72; Ir 5.16 -3.59 0.36; Ir -0.39 1.16 -6.26; Ti -0.97 2.73 5.74; Ir 1.00 -1.18 -6.26; N -1.37 4.43 4.54; N 3.66 2.97 4.52; Ir -1.73 -1.19 -6.25; Ti -5.48 2.44 3.09; Ir 5.07 -1.96 -4.01; Ir 2.34 1.18 -6.25; Ti 3.24 -1.59 5.76; N -5.11 0.80 4.53; N 5.30 -3.77 2.34; Ti 1.95 3.47 5.71; Ir 3.73 -4.33 -4.00; Ti -2.56 -3.05 5.73; N 4.91 -2.09 4.58; N -0.51 1.06 6.95; Ir -3.11 1.17 -6.26; Ti 4.09 1.30 5.70; Ti -3.84 1.97 5.70; N 1.57 -1.12 6.93; Ir -0.37 -3.54 -6.26; N -4.28 3.69 4.49; Ir 6.46 -2.71 -1.78; Ir 0.97 3.53 -6.25; N -1.33 -1.84 6.94; Ir 3.71 -1.18 -6.24; Ir -1.75 3.51 -6.23; Ir -5.73 4.38 -1.79; Ti -4.68 -0.89 5.76; N 2.41 1.79 6.89; Ir 2.36 -3.54 -6.25; Ir -5.82 2.77 -4.00; N -6.03 4.11 2.19; N -3.43 0.33 6.94; Ir -4.45 -1.17 -6.23; Ti 6.57 -2.62 3.25; Ir -3.09 -3.54 -6.23; Ir -6.88 3.78 0.39; N 0.32 3.96 6.92; N 0.76 -4.03 6.90; N -2.60 3.21 6.92; Ti -3.02 4.90 5.72; Ti -0.09 -0.64 8.23; N 4.51 -0.39 6.92; Ir -4.46 3.53 -6.20; Ir -0.37 -0.42 -8.44; N 3.67 -3.29 6.96; Ir -5.83 1.18 -6.22; Ti 0.78 2.34 8.26; Ti -2.14 1.54 8.23; Ti 2.76 0.13 8.24; Ti 5.33 -3.77 5.76; Ir 6.44 -4.31 -4.01; Ir 0.97 1.92 -8.46; Ir 5.06 -3.54 -6.21; Ir 2.37 -0.41 -8.46; Ti -3.00 -1.31 8.24; Ir -1.79 1.93 -8.47; Ir 0.98 -2.74 -8.47; Ir -3.11 -0.40 -8.44; Ti -0.86 -3.55 8.23; Ti 2.01 -2.87 8.30; Ir -1.76 -2.78 -8.43; N -5.52 2.49 6.87; Ti -5.93 4.18 5.68; N 1.12 0.66 9.19; N 7.00 -4.27 4.56; Ir -0.40 4.25 -8.42; Ir 3.69 1.95 -8.48; Ti 3.69 3.02 8.19; Ti -7.69 4.58 3.19; Ti -1.26 4.48 8.31; N 0.36 -2.35 9.23; N -1.75 -0.14 9.40; Ir 3.75 -2.75 -8.42; N -0.89 2.79 9.25; Ir 2.31 4.27 -8.46; Ti -5.15 0.82 8.26; Ir -4.49 1.98 -8.46; N 3.16 -1.53 9.21; Ti 4.88 -2.02 8.32; Ir 5.08 -0.39 -8.45; Ir -0.41 -5.11 -8.46; N 6.62 -2.55 6.93; Ti -4.22 3.63 8.22; N -2.49 -3.02 9.18; N 2.07 3.55 9.12; N 4.04 1.33 9.12; Ir 2.29 -5.09 -8.42; Ir -7.19 3.54 -6.23; N -3.86 1.96 9.18; Ir 1.01 0.25 -10.65; Ir -1.77 0.34 -10.61; Ir -0.42 -1.98 -10.61; N -2.99 4.81 9.20; Ir 6.44 -2.78 -8.46; Ir -0.48 2.60 -10.68; Ir 2.49 -2.03 -10.65; N 6.16 -0.85 9.23; Ir 2.27 2.66 -10.65; Ir -3.09 -1.98 -10.61; N -7.60 4.68 6.88; Ir 3.75 0.35 -10.65; N 5.46 -3.69 9.21; Ir -3.18 2.88 -10.66; Ir 0.90 -4.22 -10.68; Ir -4.41 0.46 -10.66; N -5.90 4.15 9.12; Ti 7.10 -4.15 8.24; Ir -1.88 -4.34 -10.65; Ir 3.68 -4.35 -10.50; Ir 5.18 -2.00 -10.68; Ir -5.87 2.78 -10.65; Ir 6.28 -4.48 -10.66"}, "run_times": ["relaxations with the learned potential PET-MAD, which propose the guest's sites, 4 runs (108 to 184 atoms): 73 to 1,040 s each on 16 vCPUs (AMD EPYC, Intel Xeon).", "r²SCAN relaxation, 3 runs (108 to 109 atoms): 135 to 290 s each on 8 vCPUs (AMD EPYC).", "r²SCAN single point, with a search for lower electronic states, in the DFT code, 2 runs (108 to 184 atoms): 302 to 1,855 s each on 16 vCPUs (AMD EPYC).", "r²SCAN single point, with a search for lower electronic states, in the DFT code, 9 runs (109 to 185 atoms): 39 to 104 s each on one H200.", "r²SCAN single point, with a search for lower electronic states, in the DFT code, 3 runs (108 to 185 atoms): 45 to 98 s each on one H100.", "PBEsol stresses of the perfect crystal, for its lattice, in the DFT code (1 atoms): 5 s on 16 vCPUs (AMD EPYC).", "PBEsol single point, with a search for lower electronic states, in the DFT code, 3 runs (109 to 185 atoms): 26 to 46 s each on one H100.", "PBEsol single point, with a search for lower electronic states, in the DFT code, 5 runs (108 to 185 atoms): 21 to 62 s each on one H200.", "RPBE stresses of the perfect crystal, for its lattice, in the DFT code (1 atoms): 5 s on 16 vCPUs (AMD EPYC).", "RPBE single point, with a search for lower electronic states, in the DFT code, 6 runs (108 to 185 atoms): 22 to 50 s each on one H200.", "r²SCAN relaxation, 10 runs (184 to 185 atoms): 456 to 688 s each on 16 vCPUs (AMD EPYC).", "r²SCAN relaxation, 7 runs (183 to 185 atoms): 14 to 40 s each on one H100.", "RPBE single point, with a search for lower electronic states, in the DFT code, 2 runs (185 atoms): 37 to 49 s each on one H100.", "r²SCAN relaxation, 7 runs (184 to 185 atoms): 22 to 38 s each on one H200."]}